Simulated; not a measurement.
{"formula": "TlAgSn2Cl6", "space_group": "P1", "property": "orbital make-up of the electronic states", "method": {"name": "r²SCAN+rVV10, with Löwdin's projections of the states", "program": "our DFT code", "known_error": "In our tests on 61 crystals, our DFT code and VASP agreed within 0.05 eV on a centre and 1 point on a share nine times in ten, but another choice of orbitals often changes a share by 10 to 60% of itself, and typically moves a centre by 0.1 eV, or by 0.3 for an early metal's d and 0.7 for a metal's p."}, "notes": ["Our DFT code projects the states on free atoms' orbitals, made orthogonal by Löwdin's method, and our own script averages over energy, so counts and shares are approximate.", "A shell's centre is the mean energy of the middle 80% of its filled states, over all its element's atoms, and its marks are the means around their 10% and 90% points. Its count includes its share of the bonds, so a formally empty shell has one too.", "Energies are from the valence-band top, and states are counted down to −12 eV, or −17 for Tl 6s, Tl 6p, Sn 5s, Sn 5p and Cl 3p. A shell may have gaps between its marks, so its centre is a mean and needn't be a level. Weight in a distant band can pull a mark far out, and the centre too.", "The shares of the highest filled and the lowest empty state are means over any states that are degenerate with them. Those within 0.3 eV can differ, since a flatter band nearby can outweigh that state.", "The rest of the states lies in shells that aren't named, such as most elements' outer s, or in no orbital, as between the atoms. Most metals' empty p shells aren't projected on, so their neighbours' counts and shares take in part of that weight.", "These states are calculated without spin–orbit coupling, which would split Sn 5p and Tl 6p.", "The remaining notes are on the crystal's structure and ground state.", "r²SCAN+rVV10 puts Cu's and Ag's filled d levels too high, so such a compound's gap is typically 1 to 2 eV too narrow, and can close.", "With spin–orbit coupling a gap in r²SCAN+rVV10 is usually too narrow, so it needn't be nearer the real one than the gap without."], "caution": "The crystal's structure or ground state is in some doubt; see the notes after the results.", "values": {"filled_shells": {"Tl 6s": {"electrons_per_atom": 2.0, "centre_eV": -3.64, "lower_mark_eV": -5.0, "upper_mark_eV": -1.1}, "Tl 6p": {"electrons_per_atom": 0.8, "centre_eV": null, "lower_mark_eV": null, "upper_mark_eV": -1.4}, "Ag 4d": {"electrons_per_atom": 9.9, "centre_eV": -1.78, "lower_mark_eV": -3.3, "upper_mark_eV": -0.6}, "Sn 5s": {"electrons_per_atom": 1.9, "centre_eV": -4.52, "lower_mark_eV": -8.3, "upper_mark_eV": -0.4}, "Sn 5p": {"electrons_per_atom": 1.4, "centre_eV": null, "lower_mark_eV": null, "upper_mark_eV": -0.7}, "Cl 3p": {"electrons_per_atom": 5.4, "centre_eV": -2.57, "lower_mark_eV": -4.5, "upper_mark_eV": -0.9}}, "shares_within_0.3_eV_of_the_valence_band_top_percent": {"Cl 3p": 51, "Sn 5s": 20, "Ag 4d": 18, "Sn 5p": 8, "Tl 6s": 1, "Tl 6p": 1, "the rest": 1}, "shares_within_0.3_eV_of_the_conduction_band_bottom_percent": {"Sn 5p": 50, "Tl 6p": 26, "Cl 3p": 10, "Sn 5s": 1, "the rest": 12}, "shares_of_the_highest_filled_state_percent": {"Cl 3p": 51, "Sn 5s": 32, "Sn 5p": 12, "Ag 4d": 3, "the rest": 1}, "shares_of_the_lowest_empty_state_percent": {"Sn 5p": 49, "Tl 6p": 29, "Cl 3p": 8, "Sn 5s": 1, "the rest": 13}}, "structure": {"cell": {"a": 6.41, "b": 6.525, "c": 7.815, "alpha": 70.57, "beta": 70.29, "gamma": 69.08}, "sites": [["Tl", "1a", 0, 0, 0], ["Ag", "1a", 0.5749, 0.401, 0.5112], ["Sn", "1a", 0.2526, 0.3095, 0.2295], ["Sn", "1a", 0.7764, 0.734, 0.7037], ["Cl", "1a", 0.2585, 0.6521, 0.3176], ["Cl", "1a", 0.5296, 0.0402, 0.8738], ["Cl", "1a", 0.4045, 0.6139, 0.7875], ["Cl", "1a", 0.6553, 0.004, 0.4069], ["Cl", "1a", 0.8639, 0.5244, 0.1382], ["Cl", "1a", 1.0101, 0.1991, 0.5653]], "relaxed_in": "r²SCAN+rVV10", "starting_structure": "a calculated one from the Alexandria database"}, "ground_state": {"method": "r²SCAN+rVV10", "program": "our DFT code", "energy_above_hull_meV_per_atom": 55, "magnetic_order": "none"}, "notes_on_the_results": {"notes": ["Part of Tl 6p lies far down, among the s bands, which pull its lower mark down to −15.0 eV, and can pull its centre too, which comes out at −5.36 eV, so neither is given as a value.", "Part of Sn 5p lies far down, among the s bands, which pull its lower mark down to −14.9 eV, and can pull its centre too, which comes out at −4.48 eV, so neither is given as a value.", "The remaining notes are on the crystal's structure and ground state.", "The crystal's relaxation moved far from the starting structure."]}, "run_times": {"this_property": ["Our DFT code, r²SCAN+rVV10 single point with density of states (10 atoms, 100 k-points, 800-point k-mesh for the density of states): 49 s on 16 vCPUs (AMD EPYC)."]}}